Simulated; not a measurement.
{"step": "N–H + H′₂ → N–H′ + HH′", "site": "a dangling bond on N, backed by three Ga", "place": "0.9 Å into the Al₀.₂₅Ga₀.₇₅N from interface 2, the N face, (000-1), of Al₀.₂₅Ga₀.₇₅N under SiO₂", "stack": "SiO₂ on the polar faces of Al₀.₂₅Ga₀.₇₅N", "series": ["the step X–H + H′₂ → X–H′ + HH′ (X is the site's own atom), at the dangling bonds in a stack of SiO₂ on the polar faces of Al₀.₂₅Ga₀.₇₅N"], "model": "The clean cell has 266 atoms and is 11.5 × 11.5 Å in the plane. It repeats 12 Å of Al₀.₂₅Ga₀.₇₅N and 13 Å of amorphous SiO₂, with no vacuum. In the plane the Al₀.₂₅Ga₀.₇₅N has r²SCAN's lattice constant of GaN (a = 3.184 Å). About a quarter of each plane's cations are Al, at random, but its band edges are an ordered alloy's. The film is one small, fully bonded network of about 2.3 g/cm³, which stands in for the glass. Interface 1 has nine Ga–O and three Al–O bonds to the film. Interface 2 has seven N–Si and four N–Ga bonds to the film, with four Ga atoms in the film beside it. Both faces' bonding was chosen by counting electrons, to fill every bond and to offset the crystal's polarisation. The cell has one threefold Al atom and three threefold O atoms. The cell began with the bonds of a model of SiO₂ on the polar faces of GaN. That is one of 48 networks that were annealed by switching bonds under a model of springs, with six H atoms on chosen sorts of site. The learned potential PET-MAD relaxed the lowest, and r²SCAN chose among eight for a low energy, a clean gap, a small field in the channel and a usual density. The cell was aged until 47 anneals and pushes with PET-MAD proposed nothing that r²SCAN put 0.01 eV lower. r²SCAN then relaxed its atoms and its period. A real interface has many local structures, and this is only one.", "method": "Plane-wave PAW DFT in our DFT code, with waves that fade out about a cutoff of 510 eV and end at 561, the one k-point (¼, ¼, ¼) and 0.01 eV of Gaussian smearing. A model of springs sketched routes for this step, with its possible partners and the sides from which they meet. PET-MAD and another learned potential followed those, and proposed 2 routes. The meta-GGA r²SCAN took a single point at each one's top, and relaxed the ends of each, with all atoms free in a fixed lattice. It ran a climbing-image nudged elastic band of five inner images on 2 of them, and the one with about the lowest top is given, with a preference for the named bonds and for low ends. The screened hybrid HSE06 then relaxed that route's ends and band again. The values in the double range-separated hybrid HISS are single points on HSE06's structures. The values in r²SCAN+rVV10 and the GGA RPBE are single points on r²SCAN's structures. The periodic images of each stage's fitted dipole are removed by this study's own model of layered dielectrics. Every functional's start, top and end were solved with a search for lower electronic states. This is one step at one site of one model, and another mechanism can be lower. The energies have no vibrations, tunnelling or temperature.", "known_errors": "Against 10 measured activation energies of H₂'s reaction with dangling bonds and of the H's loss, with zero-point terms, HSE06 was 0.35 eV off on average (16% of their size). That missed our marks, but beat predicting no change between like cases. The others' mean misses were: HISS 0.36 eV (17%), r²SCAN 0.39 eV (18%). At the Si and Ge of a channel, its barriers counted from H₂ in the gas were on average 0.33 eV too low (21%), and its energies to free an H atom 0.48 eV too high (18%). Some of the measured barriers count from H₂ dissolved in the oxide, which could move that first error by 0.1 eV (6%) either way. Those are all in Si, SiGe, SiC or SiO₂, and no other material's, passivant's or step's energy was checked. In 162 cases drawn at random, a wider search from another seed found a top over 0.1 eV lower in r²SCAN for 11, by up to 1.05 eV (65% of its barrier). In 124 cases, VASP's r²SCAN barrier on the same structures differed by 0.01 eV on average (0.9%).", "conventions": "The reaction energy is the end's less the start's. Each is this route's own local minimum, with the reactants or the products side by side, and their lowest form can lie well under it. Atoms keep their numbers in the clean stack, but for added ones and the site's own H, which follow those, and z runs across the layers. Each near atom is given in one periodic image, so a bond may cross the cell's edge. An IAO charge is an atom's charge in our DFT code's intrinsic atomic orbitals.", "bonds_in_HSE06": {"broken": ["N7–H267", "H268–H269"], "formed": ["N7–H268", "H267–H269"]}, "barrier_eV": {"HSE06": 2.52, "HISS": 2.65, "r²SCAN": 2.49, "r²SCAN+rVV10": 2.48, "RPBE": 2.66}, "reverse_barrier_eV": {"HSE06": 2.52, "HISS": 2.65, "r²SCAN": 2.49, "r²SCAN+rVV10": 2.48, "RPBE": 2.66}, "reaction_energy_eV": {"HSE06": 0.0, "HISS": 0.0, "r²SCAN": 0.0, "r²SCAN+rVV10": 0.0, "RPBE": 0.0}, "eV over the neutral passivated site alone and H₂ in the gas": {"start": {"HSE06": 0.02, "HISS": -0.01, "r²SCAN": -0.04, "r²SCAN+rVV10": -0.13, "RPBE": 0.18}, "top": {"HSE06": 2.54, "HISS": 2.63, "r²SCAN": 2.45, "r²SCAN+rVV10": 2.34, "RPBE": 2.84}, "end": {"HSE06": 0.02, "HISS": -0.01, "r²SCAN": -0.04, "r²SCAN+rVV10": -0.13, "RPBE": 0.18}}, "agreement_of_the_functionals": {"spread_of_the_barrier": "0.18 eV, or 7% of HSE06's barrier", "all_give_the_reaction_energy_one_sign": true}, "paths": {"HSE06": {"distance_along_it_angstrom": [0.0, 3.77, 7.02, 10.06, 12.48, 15.38, 16.75], "uncorrected_energy_eV": [0.0, 0.09, 2.52, 1.26, 1.15, 0.76, 0.0], "lengths_angstrom": {"N7–H267": [1.02, 1.02, 1.45, 3.98, 4.74, 5.87, 5.8], "N7–H268": [5.76, 4.15, 2.49, 3.19, 2.74, 1.18, 1.02], "H267–H269": [4.99, 3.73, 0.9, 0.75, 0.74, 0.75, 0.75], "H268–H269": [0.75, 0.74, 0.98, 1.7, 3.62, 5.32, 4.88]}}, "r²SCAN": {"distance_along_it_angstrom": [0.0, 3.72, 7.04, 10.24, 11.86, 14.23, 16.2], "uncorrected_energy_eV": [0.0, 0.09, 2.49, 1.22, 1.17, 0.06, 0.0], "lengths_angstrom": {"N7–H267": [1.03, 1.03, 1.47, 4.21, 4.48, 4.91, 5.8], "N7–H268": [5.76, 4.19, 2.52, 3.16, 2.62, 1.03, 1.03], "H267–H269": [4.98, 3.76, 0.89, 0.75, 0.74, 0.74, 0.75], "H268–H269": [0.75, 0.74, 0.98, 1.75, 3.13, 4.42, 4.89]}}}, "hydrogen's_vibrations_in_r²SCAN": {"moving_atoms_with_all_others_held": ["H267", "H268", "H269"], "harmonic_modes_per_cm": {"start": [101, 143, 361, 378, 448, 982, 1056, 3230, 4369], "top": ["1067i", 778, 1082, 1134, 1230, 1324, 1347, 1761, 2607], "end": [101, 143, 365, 377, 449, 981, 1055, 3232, 4367]}, "zero_point_energy_to_add_eV": {"barrier": {"H": 0.012, "D": 0.009}, "reverse_barrier": {"H": 0.012, "D": 0.008}, "reaction_energy": {"H": 0.0, "D": 0.0}}}, "rates": {"about": "Estimates as (kT/h) exp(−barrier/kT), with any zero-point term above, and with no entropy or tunnelling. They are for atoms that already lie as at that end, so the supply of a reactant isn't in them. A barrier under 0.15 eV has none, nor has a path with no top between its ends, or an end that is held or that lies over a dip. The isotope ratio is from the harmonic partition functions of the modes above. An error of 0.1 eV is a factor of 18 at 125 °C, and of 6 at 400 °C.", "forward at 125 °C": {"log10_per_second": {"HSE06": -19.1, "HISS": -20.8, "r²SCAN": -18.8, "r²SCAN+rVV10": -18.6, "RPBE": -20.9}, "spread_in_decades": 2.3, "rate_over_that_with_D_for_every_moving_H": 2.3}, "forward at 400 °C": {"log10_per_second": {"HSE06": -5.8, "HISS": -6.8, "r²SCAN": -5.6, "r²SCAN+rVV10": -5.5, "RPBE": -6.9}, "spread_in_decades": 1.4, "rate_over_that_with_D_for_every_moving_H": 2.3}, "reverse at 125 °C": {"log10_per_second": {"HSE06": -19.1, "HISS": -20.8, "r²SCAN": -18.8, "r²SCAN+rVV10": -18.6, "RPBE": -20.9}, "spread_in_decades": 2.3, "rate_over_that_with_D_for_every_moving_H": 2.3}, "reverse at 400 °C": {"log10_per_second": {"HSE06": -5.8, "HISS": -6.8, "r²SCAN": -5.6, "r²SCAN+rVV10": -5.5, "RPBE": -6.9}, "spread_in_decades": 1.4, "rate_over_that_with_D_for_every_moving_H": 2.3}}, "electrons_in_HSE06": {"gap of Al₀.₂₅Ga₀.₇₅N, eV": 3.72, "start": {"iao_charges": {"H267": 0.33, "H268": 0.0, "H269": 0.01, "N7": -0.82}}, "top": {"iao_charges": {"H267": 0.18, "H268": 0.3, "H269": -0.06, "N7": -0.89}, "localised orbitals over the valence edge of Al₀.₂₅Ga₀.₇₅N": [{"eV": 0.76, "spin": "both", "filling": 1.0, "largest_shares": {"N7": 0.3, "H269": 0.15, "O159": 0.07, "O168": 0.06}}]}, "end": {"iao_charges": {"H267": 0.01, "H268": 0.33, "H269": 0.0, "N7": -0.82}}}, "ends_in_HSE06": {"start": [{"atom": "H267", "bonds_angstrom": {"N7": 1.025}}, {"atom": "H268", "bonds_angstrom": {"H269": 0.746}}, {"atom": "H269", "bonds_angstrom": {"H268": 0.746}}, {"atom": "N7", "bonds_angstrom": {"H267": 1.025, "Ga25": 1.929, "Ga19": 1.93, "Ga20": 1.932}, "bond_angles_degrees": [102.2, 108.6, 108.6, 112.0, 112.2, 112.7]}], "end": [{"atom": "H267", "bonds_angstrom": {"H269": 0.747}}, {"atom": "H268", "bonds_angstrom": {"N7": 1.025}}, {"atom": "H269", "bonds_angstrom": {"H267": 0.747}}, {"atom": "N7", "bonds_angstrom": {"H268": 1.025, "Ga25": 1.929, "Ga19": 1.93, "Ga20": 1.932}, "bond_angles_degrees": [102.2, 108.6, 108.6, 112.0, 112.2, 112.7]}]}, "near_atoms_in_HSE06_angstrom": {"start": {"H269": [-2.13, 2.43, -2.49], "H267": [-0.33, -0.23, 1.32], "H268": [-1.46, 2.21, -2.74], "O168": [1.83, 0.43, -0.07], "O159": [-0.18, -2.05, 0.13], "O171": [-1.95, 0.45, -0.08], "N7": [-0.29, -0.2, 2.35], "Ga169": [-1.37, 2.23, 0.26], "Ga25": [1.5, 0.29, 2.88], "Ga157": [-1.92, -2.58, 0.08], "Ga19": [-0.72, -2.02, 2.83], "Ga20": [-1.61, 1.06, 2.98], "N10": [1.89, 2.05, 2.16], "H176": [-3.29, 0.63, 1.42], "O170": [-3.05, 2.7, -0.19], "O244": [-4.06, 0.4, -1.95], "N40": [1.46, 0.3, 4.82], "O256": [0.25, 2.68, -4.42], "N34": [-0.74, -2.02, 4.78], "N35": [-1.6, 1.1, 4.89], "Ga52": [-0.3, -0.23, 5.44], "Si177": [0.07, 4.29, -4.55], "O248": [-4.98, 1.94, -3.66]}, "top, those over 0.1 Å from the start": {"H269": [0.0, 0.0, 0.0], "H267": [-0.15, -0.11, 0.88], "H268": [-0.09, -0.97, -0.03], "O168": [2.05, 0.53, -0.21], "O159": [-0.22, -2.15, -0.03], "O171": [-2.14, 0.57, -0.1], "Ga157": [-2.06, -2.61, 0.07], "O170": [-2.98, 2.89, -0.3], "O244": [-4.2, 0.36, -1.95]}, "end, those over 0.1 Å from the start": {"H269": [-1.45, 2.2, -2.74], "H267": [-2.12, 2.41, -2.49], "H268": [-0.32, -0.25, 1.33]}}, "other_routes_in_r²SCAN": ["Its top lies 0.78 eV under the given one's, and in it O172–Si192 also breaks, H268–H269 doesn't change as named and N7–H268 doesn't change as named."], "run_times": ["r²SCAN relaxation in our DFT code (266 atoms): 43 s on 16 vCPUs (AMD EPYC).", "r²SCAN single point with a search for lower states in our DFT code, 4 runs (266 to 268 atoms): 137 to 312 s each on 16 vCPUs (AMD EPYC, Intel Xeon).", "sketches of the reaction's routes from a model of springs: 3 s on 2 vCPUs (AMD EPYC).", "searches for saddles and their ends with a learned potential, and not DFT (268 atoms): 158 s on one shared H100.", "r²SCAN single point in our DFT code, 2 runs (268 atoms): 54 to 81 s each on 16 vCPUs (AMD EPYC, AMD EPYC 9755).", "r²SCAN relaxation of a reaction's end in our DFT code, 4 runs (268 atoms): 148 to 833 s each on 16 vCPUs (AMD EPYC, Intel Xeon).", "search of the reaction's routes with the learned potential PET-MAD (268 atoms): 1,006 s on 16 vCPUs (AMD EPYC).", "r²SCAN elastic band in our DFT code, 2 runs (268 atoms): 3,013 to 4,230 s each on 16 vCPUs (Intel Xeon).", "HSE06 relaxation in our DFT code (266 atoms): 25 s on one H100.", "HSE06 single point with a search for lower states in our DFT code (266 atoms): 35 s on one H200.", "HSE06 relaxation of a reaction's end in our DFT code, 2 runs (268 atoms): 383 to 665 s each on 16 vCPUs (Intel Xeon).", "HSE06 elastic band in our DFT code (268 atoms): 6,701 s on 32 vCPUs (Intel Xeon).", "HSE06 single point with a search for lower states in our DFT code, 3 runs (268 atoms): 37 to 38 s each on one H100.", "HISS single point with a search for lower states in our DFT code, 4 runs (266 to 268 atoms): 53 to 73 s each on one H100.", "RPBE single point with a search for lower states in our DFT code, 4 runs (266 to 268 atoms): 142 to 257 s each on 16 vCPUs (AMD EPYC, Intel Xeon).", "r²SCAN+rVV10 single point with a search for lower states in our DFT code, 4 runs (266 to 268 atoms): 160 to 461 s each on 16 vCPUs (AMD EPYC, Intel Xeon).", "r²SCAN displacements of hydrogen in our DFT code, 3 runs (268 atoms): 488 to 930 s each on 16 vCPUs (AMD EPYC, Intel Xeon)."]}